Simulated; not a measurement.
{"formula": "K3AlBi2", "space_group": "Ibam", "property": "refractive index and optical absorption", "method": {"name": "r²SCAN+rVV10 by independent particles, moved to HSE06's gap, without excitons, local fields, phonons or spin–orbit coupling", "program": "dft", "known_error": "In our test on PbTe, whose gap spin–orbit coupling nearly closes, this method falsely made it a solar cell of 28% efficiency."}, "notes": ["If p, d or f levels of Bi form a band edge, spin–orbit coupling mixes them, which can brighten a weak or forbidden transition, though not one that parity forbids.", "The onsets share the error of HSE06's gap. In our tests on 56 compounds of Tl, Pb or Bi, HSE06 without spin–orbit coupling missed the measured gap by 0.5 eV on average, and was usually too wide.", "The remaining notes are on the crystal's structure and ground state.", "The ground state's two gaps alone don't show whether spin–orbit coupling has inverted the bands.", "Without spin–orbit coupling, the gap in r²SCAN+rVV10 of a compound of Pb, Bi or Po can be far wider than the real one, as it is in PbTe and Bi₂Te₃.", "With spin–orbit coupling a gap in r²SCAN+rVV10 is usually too narrow, unless the bands are inverted, so it needn't be nearer the real one than the gap without."], "caution": "Some of these results are doubtful; see the notes after them.", "values": {"refractive_index_at_long_wavelengths": 2.9, "electronic_permittivity": 8.41, "refractive_index_at_589_nm": 3.27, "refractive_index_at_589_nm_by_polarisation": {"along a": 3.31, "along b": 2.91, "along c": 3.57}, "birefringence_at_long_wavelengths": 0.213, "birefringence_at_589_nm": 0.66, "abbe_number": null, "onset_of_direct_absorption_at_1_per_μm_eV": 1.09, "onset_above_band_gap_eV": 0.26, "onset_of_direct_absorption_at_10_per_μm_eV": 1.68, "direct_absorption_at_589_nm_per_μm": 19, "efficiency_of_an_ideal_solar_cell_0.5_μm_thick_by_direct_absorption_percent": 22.0}, "structure": {"cell": {"a": 8.586, "b": 15.012, "c": 7.276}, "sites": [["K", "4a", 0, 0, 0.25], ["K", "8j", 0.1935, 0.3246, 0], ["Al", "4b", 0.5, 0, 0.25], ["Bi", "8j", 0.1892, 0.5954, 0]], "relaxed_in": "r²SCAN+rVV10", "starting_structure": "a calculated one, made by putting other elements into a structure from the Materials Project or the Crystallography Open Database and relaxing it with the learned potential PET-OMat"}, "ground_state": {"method": "r²SCAN+rVV10", "program": "dft", "energy_above_hull_meV_per_atom": 0, "magnetic_order": "none"}, "notes_on_the_results": {"notes": ["Spin–orbit coupling takes much of HSE06's gap, so this spectrum, which lacks it, may be far from the real one.", "Every transition is moved up by 0.20 eV, which makes the least direct gap 0.91 eV, as in HSE06. The band gap in HSE06 is 0.83 eV, and without phonons nothing is absorbed between the two.", "The transition across r²SCAN+rVV10's least direct gap, at Γ, is forbidden or nearly so: its Kane energy 2|p|²/m is under 0.01 eV. The first transition at that point whose mean Kane energy is 1 eV or more lies 0.12 eV higher.", "The polarisations' onsets lie close together: their spread, from where one reaches 1 per μm to where all do, is 0.06 eV.", "Up to 8 eV, the mean ε₂, smoothed by 0.1 eV, has a peak of 11 at 3.3 eV.", "Light of 589 nm lies above the direct gap, so the index there is the real part of a complex one, which we haven't tested and which can change fast with the wavelength. The mean index doesn't rise from 656 nm to 486, where it is 3.40 and 3.05, so it has no Abbe number.", "Sunlight (AM1.5G) offers 53.0 mA/cm² above the band gap of 0.83 eV, of which a film 500 nm thick on a mirror, with no reflection at its front, absorbs 44.5 by direct transitions. With only the radiative loss of a perfect absorber with that gap, a film's efficiency would be 22.0%.", "Spin–orbit coupling, which is left out, narrows the least direct gap by 0.52 eV, and may move the onsets by as much. A solar cell's efficiency could be far from this one.", "Spin–orbit coupling may invert these bands, which would make this spectrum's edge false."]}, "run_times": {"this_property": ["HSE06 single point with band energies (12 atoms, 32 k-points, bands at 6 k-points): 28 s on 16 vCPUs (Intel Xeon).", "r²SCAN+rVV10 single point with independent-particle optics (12 atoms, 75 k-points, 139 bands, k·p interpolation between the k-points): 2.0 min on 4 vCPUs (Intel Xeon).", "r²SCAN+rVV10 single point with independent-particle optics (12 atoms, 75 k-points, 1 k-point for the optics, 22 empty bands): 65 s on 4 vCPUs (Intel Xeon).", "Together these used 20 vCPU-minutes."]}}